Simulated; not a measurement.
{"formula": "Zr2Al3", "space_group": "P4/m", "property": "optical response and colour of a metal", "method": {"name": "r²SCAN", "program": "dft", "known_error": "In our tests on 21 metals, its reflectance near 633 nm missed the measured one by 4 percentage points in the median, but by 19 to 28 in copper, TiN and AuAl₂, and in an earlier test by 38 in VN."}, "notes": ["The spectrum is that of independent particles, without local fields or spin–orbit coupling. The free electrons' damping isn't calculated, but taken as 0.1 eV. The transitions between bands are smeared by 0.1 eV, and their lifetimes, which would smooth peaks and dips, are left out.", "A reflectance is a flat surface's at normal incidence, and the colour is that of its mirror reflection in daylight. They and ε are means over polarisations. The film is free-standing and has that mean ε, and the sunlight is AM1.5G. The sphere is far smaller than the wavelength, and a value for a range is a mean over photon energy.", "The lowest plasmon is taken as the first energy at which ε₁ rises through zero with an ε₂ under 2, or under 5 if that zero is sharp. The strongest peak of energy loss can lie far higher. Over 8 eV ε₁ often grazes zero, so the plasmon can be many eV wide, and another zero could have counted. Its energy hasn't been tested against measurement."], "caution": "The crystal's structure or ground state is in some doubt; see the notes after the results.", "structure": {"cell": {"a": 6.651, "c": 4.198}, "sites": [["Zr", "4j", 0.1952, 0.3744, 0], ["Al", "1a", 0, 0, 0], ["Al", "1d", 0.5, 0.5, 0.5], ["Al", "4k", 0.0992, 0.6924, 0.5]], "relaxed_in": "r²SCAN", "starting_structure": "a calculated one from the Open Quantum Materials Database"}, "values": {"unscreened_plasma_energy_of_free_electrons_eV": 3.42, "least_unscreened_plasma_energy_over_polarisations_eV": 3.13, "polarisation_of_plasmon_and_onset": "across c", "lowest_plasmon_eV": 16.38, "interband_onset_eV": null, "reflectance_percent": {"450 nm": 47, "550 nm": 50, "633 nm": 53, "650 nm": 54}, "permittivity_at_633_nm": {"ε1": 0.73, "ε2": 20}, "interband_ε2": {"0.5 eV": 59, "0.75 eV": 44, "1 eV": 36, "1.25 eV": 29, "1.5 eV": 25, "2 eV": 20, "3 eV": 17, "5 eV": 10}, "colour_CIELAB": {"L*": 76, "a*": 1, "b*": 3, "C*": 3}, "sunlight_absorbed_by_an_opaque_piece_percent": 44, "daylight_through_a_10_nm_film_percent": 25, "width_of_hyperbolic_range_eV": 0.0, "absorption_of_a_small_sphere_in_water_um2_per_um3": {"400 to 700 nm": 14, "700 to 1350 nm": 5.2}, "mean_interband_ε2_from_800_to_2500_nm": 37}, "ground_state": {"method": "r²SCAN", "program": "dft", "energy_above_hull_meV_per_atom": 61, "magnetic_order": "none"}, "notes_on_the_results": {"notes": ["The free electrons' plasma energy is 3.42 eV (3.6 across c and 3.1 along c). The plasmon is given for light polarised across c, where the crystal conducts best. That polarisation's ε₁ first rises through zero at 1.28 eV, but with an ε₂ of 27 that is too damped to count as a plasmon. The lowest zero that is sharp, or has little loss, is the plasmon at 16.38 eV.", "For light polarised across c, the ε₂ of the transitions between bands is already over 1 at 0.3 eV, the lowest energy that is looked at, so no onset is given. A clear window, in which it stays under 1 just above the plasmon, is looked for only where the plasmon lies under 5 eV.", "At 633 nm, depending on the polarisation, it reflects 54% across c and 52% along c, a contrast of 2 points.", "The absorption of a small sphere of it in water has no strong, clear peak between 0.5 and 5 eV, but rises to 51 μm² per μm³ by 5 eV. The sphere's plasmon needs ε₁ near −3.5 and a small ε₂.", "From 0.51 eV to 1.15 eV, ε₁ is negative for one polarisation and positive for another, and that is the widest of several such stretches. But to count as hyperbolic it has to be larger in size than ε₂ in both, and no such range is 0.05 eV wide. Within that stretch it comes nearest at 0.72 eV, where ε is −13 + 51i across c and 11 + 42i along c.", "The remaining notes are on the crystal's structure and ground state.", "Another structure of this formula, one from the Materials Project in space group Fdd2, lies 52 meV per atom below the crystal."]}, "run_times": {"this_property": ["r²SCAN single point with independent-particle optics (10 atoms, 350 k-points, 175-point k-mesh for the optics, 109 bands, k·p interpolation between the k-points): 1.9 min on 4 vCPUs (Intel Xeon)."]}}